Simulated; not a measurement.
{"series": "Knocking Hf, kicked with any ligands of its own, off bare amorphous HfO₂, along the normal, after a modification (1 in the cell, or 0.8 per nm²)", "what_changes": "the modifier, and with it the site", "about": "These values are gathered from the members' own records, and the series may have further members that aren't given here. A pair of members is compared in the methods that have both. The methods disagree on it if two put it in opposite orders, each by more than any stated margin, and it's otherwise too close to tell if one is within that margin. Signs are counted likewise. A percentage is null where the mean size is within the margin. Agreement between methods doesn't show that they're right.", "quantities": [{"quantity": "the least kick that takes it off, in eV", "methods_and_checks": ["Molecular dynamics in r²SCAN in VASP, on few k-points, with each threshold found to within 3%. Where surfaces are compared, each has one site, chosen for its few bonds to the host, and beside a foreign atom if any is. It needn't be the easiest site. A group's atoms all get the same velocity, and the threshold for a recoil of just one of them could be quite different. A sample was searched again in other functionals. Three thresholds in r²SCAN were checked against electron-beam damage. A threshold's largest part is the energy to free an atom, which was checked by 24 elements' cohesive energies, without zero-point or spin–orbit terms. In r²SCAN those are a mean of 0.36 eV (6%) off, and the differences between elements 0.51 eV (25%), of which 94% have the right sign. The three thresholds meet the marks that were set beforehand, and those differences miss theirs, of 20%. Neither check has a surface of this sort, so it's unchecked."], "members": [{"member": "O replaced by 2 Br: Hf from atom 82, with 6 bonds to Br and O", "note": "HfBrO₂ leaves. Its own record lists doubts.", "r²SCAN": 18.7}, {"member": "O replaced by 2 Cl: Hf from atom 81, with 6 bonds to Cl and O", "note": "HfClO₂ leaves. Its own record lists doubts.", "r²SCAN": 18.6}, {"member": "O replaced by 2 F: Hf from atom 81, with 6 bonds to F and O", "note": "HfFO₂ leaves. Its own record lists doubts.", "r²SCAN": 19.1}, {"member": "added HBr: HfBr from atom 92, with 5 bonds to O", "note": "HfBrO₂ leaves. Its own record lists doubts.", "r²SCAN": 25.0}, {"member": "added HCl: HfCl from atom 92, with 5 bonds to O", "note": "HfClO₂ leaves. Its own record lists doubts.", "r²SCAN": 24.7}, {"member": "added HF: HfF from atom 92, with 5 bonds to O", "note": "HfFO₂ leaves. After a weaker kick it comes back while moving fast sideways, and might then bounce off. Its own record lists doubts.", "r²SCAN": 25.9}]}, {"quantity": "the frozen removal energy, in eV", "methods_and_checks": ["In VASP, on few k-points. The energy to take the kicked atoms far away with every atom frozen, theirs and the slab's, as single points on the r²SCAN structure. The slab and the free atoms are each neutral, and each the lowest that a few starting spins led to. The other methods start from r²SCAN's electronic states, and only rVV10 has long-range dispersion. Nothing relaxes, so it's more than a desorption energy. It can't be measured."], "members": [{"member": "O replaced by 2 Br: Hf from atom 82, with 6 bonds to Br and O", "note": "Its own record lists doubts.", "r²SCAN": 23.6, "r²SCAN+rVV10": 23.89, "PBEsol": 23.79, "RPBE": 21.44, "HSE06": 23.52}, {"member": "O replaced by 2 Cl: Hf from atom 81, with 6 bonds to Cl and O", "note": "Its own record lists doubts.", "r²SCAN": 23.94, "r²SCAN+rVV10": 24.22, "PBEsol": 24.18, "RPBE": 21.83, "HSE06": 23.86}, {"member": "O replaced by 2 F: Hf from atom 81, with 6 bonds to F and O", "note": "Its own record lists doubts.", "r²SCAN": 24.62, "r²SCAN+rVV10": 24.89, "PBEsol": 24.88, "RPBE": 22.48, "HSE06": 24.52}, {"member": "added HBr: HfBr from atom 92, with 5 bonds to O", "note": "Its own record lists doubts.", "r²SCAN": 19.69, "r²SCAN+rVV10": 20.11, "PBEsol": 19.43, "RPBE": 17.36, "HSE06": 19.71}, {"member": "added HCl: HfCl from atom 92, with 5 bonds to O", "note": "Its own record lists doubts.", "r²SCAN": 19.6, "r²SCAN+rVV10": 20.0, "PBEsol": 19.33, "RPBE": 17.3, "HSE06": 19.62}, {"member": "added HF: HfF from atom 92, with 5 bonds to O", "note": "Its own record lists doubts.", "r²SCAN": 19.28, "r²SCAN+rVV10": 19.62, "PBEsol": 18.96, "RPBE": 17.01, "HSE06": 19.32}], "agreement": {"margin": 0.1, "all methods": {"on_each_member's_sign": {"agree": 6, "disagree": 0}, "on_each_pair's_order": {"agree": 14, "disagree": 0, "too_close_to_tell": 1}}, "r²SCAN+rVV10 against r²SCAN": {"on_each_member's_sign": {"agree": 6, "disagree": 0}, "on_each_pair's_order": {"agree": 14, "disagree": 0, "too_close_to_tell": 1}, "mean_difference": 0.333, "mean_absolute_difference_as_percent_of_the_mean_size": 1.5, "mean_absolute_difference_in_changes_between_members_as_percent_of_their_mean_size": 2.7}, "PBEsol against r²SCAN": {"on_each_member's_sign": {"agree": 6, "disagree": 0}, "on_each_pair's_order": {"agree": 14, "disagree": 0, "too_close_to_tell": 1}, "mean_difference": -0.0267, "mean_absolute_difference_as_percent_of_the_mean_size": 1.2, "mean_absolute_difference_in_changes_between_members_as_percent_of_their_mean_size": 11.2}, "RPBE against r²SCAN": {"on_each_member's_sign": {"agree": 6, "disagree": 0}, "on_each_pair's_order": {"agree": 14, "disagree": 0, "too_close_to_tell": 1}, "mean_difference": -2.22, "mean_absolute_difference_as_percent_of_the_mean_size": 10.2, "mean_absolute_difference_in_changes_between_members_as_percent_of_their_mean_size": 3.9}, "HSE06 against r²SCAN": {"on_each_member's_sign": {"agree": 6, "disagree": 0}, "on_each_pair's_order": {"agree": 14, "disagree": 0, "too_close_to_tell": 1}, "mean_difference": -0.03, "mean_absolute_difference_as_percent_of_the_mean_size": 0.3, "mean_absolute_difference_in_changes_between_members_as_percent_of_their_mean_size": 2.5}}}]}